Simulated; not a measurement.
{"formula": "YV2Al20", "space_group": "Fd-3m", "property": "a calculation that gave no result", "of": {"calculation": "the Boltzmann equation for a metal", "settings": {"spin-orbit": false, "functional": "r2SCAN"}}, "method": {"name": "An attempt at harmonic phonons and their coupling to the electrons by linear response in r²SCAN, without spin–orbit coupling, and then at the Boltzmann equation", "program": "dft"}, "structure": {"origin_choice": 2, "cell": {"a": 14.397}, "sites": [["Y", "8a", 0.125, 0.125, 0.125], ["V", "16d", 0.5, 0.5, 0.5], ["Al", "16c", 0, 0, 0], ["Al", "48f", 0.4868, 0.125, 0.125], ["Al", "96g", 0.0589, 0.0589, 0.3257]], "relaxed_in": "r²SCAN", "starting_structure": "a measured one from the Crystallography Open Database"}, "ground_state": {"method": "r²SCAN", "program": "dft", "energy_above_hull_meV_per_atom": 0, "magnetic_order": "none"}, "notes_on_the_results": {"notes": ["No value is given. The calculation needed more memory than a run is given here."]}, "run_times": {"this_calculation": ["r²SCAN single point (46 atoms, 16 k-points): 8 s on 4 vCPUs (AMD EPYC).", "r²SCAN single point (46 atoms, 5×5×5 k-mesh): 10 s on 16 vCPUs (AMD EPYC).", "r²SCAN relaxation (46 atoms, 4×4×4 k-mesh, 2 steps): 8 s on 16 vCPUs (AMD EPYC).", "r²SCAN DFPT electron–phonon coupling with its ground state, Boltzmann resistivity and Eliashberg equations, out of memory (46 atoms, 32 k-points, 4-point q-mesh): 67 min on 60 vCPUs (Intel Xeon).", "Together these used 68 vCPU-hours."]}}